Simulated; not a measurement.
{"formula": "MgTiIrGa", "space_group": "F-43m", "property": "Mössbauer parameters", "of": {"nucleus": "193Ir"}, "method": {"name": "r²SCAN", "program": "dft", "known_error": "In our tests its isomer shifts missed 7 measured ones by 0.12 mm/s on average, of a range of 2.5, but none was in an alloy."}, "notes": ["The parameters are for atoms at rest. They are calculated with harder PAW data than usual. Velocities are for the γ ray of 73 keV.", "The isomer shift is against Ir metal, from the density at the nucleus by a straight line that is fitted to the measured shifts of 7 sites. So few sites make the known error itself unsure, and five of them are complex ions, which we calculated in salts of our own choice.", "The values leave out spin–orbit coupling."], "structure": {"cell": {"a": 6.247}, "sites": [["Mg", "4a", 0, 0, 0], ["Ti", "4b", 0.5, 0.5, 0.5], ["Ir", "4c", 0.25, 0.25, 0.25], ["Ga", "4d", 0.75, 0.75, 0.75]], "relaxed_in": "r²SCAN", "starting_structure": "a calculated one from the Open Quantum Materials Database"}, "values": {"sites": {"Ir": {"isomer_shift_mm_per_s": 1.24, "quadrupole_splitting_mm_per_s": 0}}}, "ground_state": {"method": "r²SCAN", "program": "dft", "energy_above_hull_meV_per_atom": 87, "magnetic_order": "none"}, "notes_on_the_results": {"notes": ["By Löwdin's projections, Ir's d orbitals hold 8.18 electrons. These counts move charge from anions to cations, so they compare only between sites with like neighbours, and to about 0.03 electron."]}, "run_times": {"this_property": ["r²SCAN single point with electric field gradients, 2 runs (4 atoms, 800 eV cutoff): 45 s (19×19×19 k-mesh) and 84 s (25×25×25 k-mesh) on 4 vCPUs (AMD EPYC).", "r²SCAN single point (4 atoms, 15×15×15 k-mesh): 13 s on 4 vCPUs (AMD EPYC).", "Together these used 9.5 vCPU-minutes."]}}